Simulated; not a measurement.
{"material": "amorphous SiO₂/largely crystalline HfO₂ with an oxide layer of 50% Ba and 50% Y, at 3.6×10¹⁴ cations/cm²", "family": "thinner and thicker dipole layers between amorphous silica and largely crystalline hafnia", "design": {"dopant": "Y", "codopant": "Ba", "share": 50, "cations": 4}, "added_cations_1e14_per_cm2": {"Ba": 1.81, "Y": 1.81}, "method": "Learned potentials made this structure. NEP89 quenched the two films, and PET-MAD relaxed them, and then, with every mass set to 25 u, melted the middle of the stack at 5000 K, held it at 3200 K for 4.5 ps, cooled it to 1400 K in 9 ps and then to 100 K, and relaxed it. r²SCAN at 500 eV (PAW, Γ point, dipole correction) then relaxed it for up to 12 steps, towards 0.12 eV/Å. Atoms tagged 0 stayed where the potentials put them, and those tagged 2 moved as one body. The undoped stacks' and crystalline oxides' values were calculated beforehand in the DFT code, with the same PAW files. A threshold shift is the vacuum step of a blank, which is the same stack with a layer of HfO₂, less this stack's. The blank's layer has as many cations as this one. What HSE06 adds to the blank is taken from a blank with eight. No cell was tested for whether bonds still join the silica to the hafnia.", "check_against_measurements": "At this dose the method failed its check. With La, Al and Y, mean shifts from the blank were 0.165 V off, where predicting no shift gives 0.166, though the three came out in the measured order. From the stack with no layer, which wasn't the check's zero, they were 0.05 V off. The measured values were interpolated or scaled from other doses, and the other elements and quantities are unchecked at this one. No measured shift was compared for Ba. Measured with Y alone, in other stacks: −0.14 V for 0.1 nm of its oxide, and −0.22 V for 0.7 nm (Zheng et al., IEEE Transactions on Electron Devices, 2022).", "limits": "There is no silicon channel, gate metal or fixed charge, and the layer was put at the interface by hand. The potentials have no explicit long-range electrostatics. PET-MAD's energies favour large dipoles more than r²SCAN's do, so it probably exaggerates differences between layers. The slab's free faces can set its gap. The melt's height is fixed by an assumed volume for each oxide, which the added thickness mostly repeats.", "note": "This is one small glass. Its step scatters from glass to glass by 0.6 to 1.2 V, depending on the layer, so only the mean of many is a prediction. A state's shares are as the DFT code divides it among the atoms, and another division would give other shares.", "zero_of_the_shifts": "The blank only adds HfO₂ to HfO₂, which should shift nothing, yet its vacuum step lies 0.21 ± 0.05 V from that of the stack with no layer, for an unknown cause. So the zero of these shifts is unsure by about that much, and those from the blank were mostly more negative than the measured ones.", "threshold_shift_of_all_cells_V": {"mean": -0.535, "standard_error": 0.074, "cells": 128, "mean_from_the_stack_with_no_layer": -0.322}, "r2SCAN": {"vacuum_step_hafnia_less_silica_eV": -1.367, "slab_gap_eV": 3.743, "highest_filled_state_shares": {"O": 0.92, "Si": 0.06, "Hf": 0.0, "Ba": 0.02, "Y": 0.0}, "lowest_empty_state_shares": {"O": 0.41, "Si": 0.0, "Hf": 0.59, "Ba": 0.0, "Y": 0.0}, "threshold_shift_V": 0.708, "largest_force_left_eV_per_angstrom": 0.192, "dopants": {"Ba": {"effective_coordination_number": 6.59, "oxygen_bond_angstrom": 2.763, "share_of_its_oxygens_on_Si": 0.8, "share_of_its_oxygens_on_Hf": 0.67}, "Y": {"effective_coordination_number": 5.72, "oxygen_bond_angstrom": 2.298, "share_of_its_oxygens_on_Si": 0.4, "share_of_its_oxygens_on_Hf": 0.9}}, "Si_O_Si_bridges": 41, "oxygens_on_one_Si": 14, "O_O_bonds": 0}, "structure_from_the_learned_potentials": {"cell_angstrom": [10.5, 10.5, 28.0], "elements": "O O Si O O Si O O O O Si Si O Si O O Si Si Si O Si O O O Si Si O O O O Si Si O O O O Si O O O O O Si O Si Si O Si O O O O Si O O O O O O O O Si O Si Si Si O O Si O O O O O Hf O O O O O O Hf Hf Hf Hf O Hf Hf O O O O O O O Hf O Hf O O O O O O Hf O Hf Hf O O Hf O Hf O O O O O Hf Hf Hf O O Hf O O O Hf O O O Hf Hf O O Hf O O O O Hf Hf O O O O Ba O Y O Y Ba O", "tags": "100111001101111001110010100101000110100000010100001100010110011111110101211221212111122111112222212112211222112221221111111122221112212212112222111111111", "positions_angstrom": [[4.563, 7.49, 17.053], [4.109, 6.675, 7.408], [1.584, 4.051, 7.932], [9.025, 10.013, 12.415], [6.89, 3.972, 10.988], [0.328, 4.13, 12.588], [2.352, 7.379, 5.655], [8.678, 5.124, 7.549], [3.091, 1.988, 10.2], [8.96, 3.429, 9.627], [1.629, 8.667, 6.376], [2.749, 4.206, 15.707], [2.748, 7.837, 13.166], [0.991, 8.629, 9.476], [6.437, 10.057, 12.211], [1.655, 8.47, 8.002], [7.398, 9.168, 8.465], [3.084, 7.815, 11.569], [7.847, 10.358, 11.429], [1.737, 3.29, 12.088], [3.836, 0.393, 6.233], [2.869, 3.189, 7.464], [2.725, 6.354, 10.986], [0.127, 3.354, 7.767], [1.288, 5.848, 10.396], [7.943, 5.652, 6.185], [7.91, 9.407, 5.365], [0.082, 9.868, 9.742], [6.96, 10.434, 7.544], [0.497, 7.068, 9.711], [5.672, 6.67, 7.828], [6.789, 10.482, 5.924], [5.194, 10.15, 5.683], [2.172, 8.829, 10.679], [0.209, 4.518, 14.132], [5.534, 3.272, 6.59], [1.432, 9.853, 15.908], [0.074, 8.82, 5.888], [6.182, 8.06, 8.524], [6.534, 6.389, 6.497], [7.602, 4.289, 5.312], [2.514, 9.981, 5.981], [3.943, 3.288, 6.234], [4.941, 0.179, 10.181], [9.007, 8.393, 6.09], [4.95, 9.899, 11.612], [3.984, 0.674, 7.839], [2.973, 6.073, 6.402], [8.116, 2.613, 7.215], [3.692, 1.853, 5.48], [9.406, 3.298, 12.175], [1.64, 4.532, 9.498], [9.042, 3.619, 8.063], [3.614, 4.779, 5.58], [7.008, 1.477, 5.279], [4.285, 4.263, 10.859], [8.846, 6.849, 5.538], [0.328, 5.42, 11.625], [2.515, 5.78, 15.317], [8.65, 8.45, 7.689], [5.913, 5.393, 8.796], [4.341, 1.374, 9.283], [7.822, 1.499, 11.111], [8.28, 3.018, 11.002], [3.289, 3.04, 11.465], [5.608, 4.13, 9.88], [3.079, 3.038, 14.718], [5.395, 2.66, 9.173], [7.038, 2.917, 6.049], [7.725, 9.62, 9.967], [1.665, 5.462, 7.154], [4.236, 2.448, 12.634], [0.43, 5.962, 22.714], [7.017, 8.629, 17.185], [2.577, 4.261, 18.592], [8.07, 7.704, 20.706], [5.35, 0.708, 20.901], [3.961, 5.863, 19.119], [8.114, 2.452, 22.66], [3.764, 9.458, 18.831], [0.425, 2.463, 22.72], [5.058, 9.595, 17.076], [3.004, 7.435, 18.439], [8.756, 8.934, 15.848], [3.605, 7.576, 14.907], [0.423, 9.465, 22.721], [6.822, 4.203, 22.287], [8.382, 7.625, 18.65], [8.849, 0.48, 16.775], [9.284, 2.356, 18.981], [3.855, 4.098, 16.96], [6.974, 6.199, 18.291], [8.07, 4.201, 20.702], [8.114, 9.449, 22.666], [5.349, 4.208, 20.897], [1.572, 7.714, 22.292], [0.1, 0.71, 20.904], [2.736, 0.929, 18.576], [2.82, 7.72, 20.705], [6.518, 4.439, 16.52], [0.069, 9.352, 15.178], [8.07, 0.7, 20.708], [5.349, 7.711, 20.899], [6.864, 2.734, 18.518], [5.381, 2.565, 17.164], [0.098, 7.713, 20.905], [4.234, 2.459, 21.186], [6.821, 7.704, 22.29], [1.415, 3.897, 16.625], [2.13, 0.31, 14.808], [1.57, 0.713, 22.295], [8.119, 5.948, 22.66], [9.485, 2.458, 21.189], [9.293, 4.195, 16.903], [5.673, 2.456, 22.714], [2.866, 9.465, 22.665], [5.154, 6.356, 14.692], [1.502, 2.504, 18.735], [6.365, 6.478, 16.312], [3.932, 1.141, 14.331], [7.988, 4.387, 18.384], [6.152, 0.574, 17.802], [4.057, 2.514, 19.004], [7.979, 0.793, 18.571], [2.821, 4.211, 20.701], [2.871, 5.963, 22.656], [2.868, 2.466, 22.663], [9.487, 5.957, 21.188], [7.924, 7.167, 15.23], [5.586, 1.973, 15.233], [1.622, 6.054, 18.091], [9.483, 9.46, 21.192], [6.819, 0.703, 22.292], [9.68, 7.717, 17.086], [5.677, 5.957, 22.711], [4.238, 5.96, 21.183], [8.964, 9.53, 19.131], [0.099, 4.208, 20.903], [9.34, 5.909, 19.132], [3.862, 0.938, 16.906], [1.575, 4.211, 22.29], [4.233, 9.46, 21.19], [5.672, 9.456, 22.718], [2.82, 0.717, 20.708], [3.869, 10.452, 12.669], [1.223, 0.246, 17.292], [6.057, 4.025, 13.692], [4.651, 9.447, 15.154], [10.449, 2.243, 17.138], [2.294, 8.508, 16.393], [0.145, 5.691, 16.06], [0.816, 0.24, 11.992], [4.62, 8.3, 11.374]]}, "structure_after_r2SCAN": {"cell_angstrom": [10.5, 10.5, 28.0], "elements": "O O Si O O Si O O O O Si Si O Si O O Si Si Si O Si O O O Si Si O O O O Si Si O O O O Si O O O O O Si O Si Si O Si O O O O Si O O O O O O O O Si O Si Si Si O O Si O O O O O Hf O O O O O O Hf Hf Hf Hf O Hf Hf O O O O O O O Hf O Hf O O O O O O Hf O Hf Hf O O Hf O Hf O O O O O Hf Hf Hf O O Hf O O O Hf O O O Hf Hf O O Hf O O O O Hf Hf O O O O Ba O Y O Y Ba O", "tags": "100111001101111001110010100101000110100000010100001100010110011111110101211221212111122111112222212112211222112221221111111122221112212212112222111111111", "positions_angstrom": [[4.522, 7.849, 16.554], [4.109, 6.675, 7.408], [1.584, 4.051, 7.932], [8.635, 9.859, 12.758], [6.862, 3.876, 10.916], [0.304, 4.081, 12.451], [2.352, 7.379, 5.655], [8.678, 5.124, 7.549], [3.034, 2.016, 10.025], [8.936, 3.333, 9.609], [1.629, 8.667, 6.376], [2.724, 4.534, 15.233], [2.36, 8.146, 12.957], [0.852, 8.65, 9.395], [6.203, 10.13, 12.222], [1.655, 8.47, 8.002], [7.398, 9.168, 8.465], [2.899, 7.933, 11.445], [7.661, 10.28, 11.518], [1.69, 3.261, 11.897], [3.836, 0.393, 6.233], [2.869, 3.189, 7.464], [2.6, 6.424, 10.97], [0.127, 3.354, 7.767], [1.201, 5.875, 10.337], [7.943, 5.652, 6.185], [7.91, 9.407, 5.365], [-0.129, 9.822, 9.712], [6.96, 10.434, 7.544], [0.396, 7.082, 9.652], [5.672, 6.67, 7.828], [6.789, 10.482, 5.924], [5.194, 10.15, 5.683], [2.085, 8.935, 10.485], [0.273, 4.45, 13.987], [5.534, 3.272, 6.59], [1.298, 10.137, 15.525], [0.074, 8.82, 5.888], [6.182, 8.06, 8.524], [6.534, 6.389, 6.497], [7.602, 4.289, 5.312], [2.514, 9.981, 5.981], [3.943, 3.288, 6.234], [4.936, 0.182, 10.086], [9.007, 8.393, 6.09], [4.761, 9.966, 11.522], [3.984, 0.674, 7.839], [2.973, 6.073, 6.402], [8.116, 2.613, 7.215], [3.692, 1.853, 5.48], [9.395, 3.218, 12.119], [1.637, 4.559, 9.48], [9.042, 3.619, 8.063], [3.614, 4.779, 5.58], [7.008, 1.477, 5.279], [4.219, 4.329, 10.681], [8.846, 6.849, 5.538], [0.21, 5.384, 11.509], [2.446, 6.097, 14.855], [8.65, 8.45, 7.689], [5.913, 5.393, 8.796], [4.332, 1.393, 9.231], [7.886, 1.381, 11.167], [8.253, 2.924, 10.981], [3.229, 3.079, 11.264], [5.593, 4.113, 9.808], [3.118, 3.356, 14.276], [5.405, 2.645, 9.116], [7.038, 2.917, 6.049], [7.65, 9.544, 10.043], [1.665, 5.462, 7.154], [4.275, 2.484, 12.33], [0.404, 6.313, 22.138], [6.992, 8.998, 16.478], [2.568, 4.587, 18.058], [8.045, 8.055, 20.129], [5.324, 1.059, 20.324], [3.94, 6.21, 18.557], [8.089, 2.803, 22.084], [3.757, 9.8, 18.32], [0.399, 2.814, 22.143], [5.065, 9.936, 16.619], [2.955, 7.787, 17.946], [8.583, 9.292, 14.898], [3.51, 7.898, 14.542], [0.397, 9.816, 22.144], [6.797, 4.554, 21.711], [8.436, 8.02, 17.972], [8.789, 0.889, 16.13], [9.297, 2.679, 18.405], [3.882, 4.468, 16.439], [6.974, 6.624, 17.717], [8.045, 4.552, 20.126], [8.089, 9.8, 22.09], [5.324, 4.559, 20.321], [1.547, 8.065, 21.715], [0.074, 1.061, 20.327], [2.658, 1.261, 18.052], [2.795, 8.07, 20.128], [6.516, 4.81, 16.02], [0.03, 9.654, 14.65], [8.045, 1.051, 20.131], [5.324, 8.062, 20.323], [6.883, 3.084, 17.977], [5.362, 2.897, 16.712], [0.072, 8.064, 20.328], [4.209, 2.81, 20.61], [6.795, 8.055, 21.714], [1.458, 4.234, 16.227], [1.978, 0.691, 14.49], [1.545, 1.064, 21.718], [8.094, 6.299, 22.084], [9.46, 2.808, 20.613], [9.289, 4.552, 16.413], [5.648, 2.807, 22.138], [2.84, 9.816, 22.089], [5.029, 6.705, 14.21], [1.474, 2.828, 18.21], [6.331, 6.856, 15.754], [3.876, 1.342, 14.055], [7.942, 4.781, 17.822], [6.112, 0.901, 17.4], [4.026, 2.855, 18.459], [8.017, 1.14, 17.962], [2.796, 4.562, 20.125], [2.845, 6.314, 22.079], [2.842, 2.817, 22.087], [9.462, 6.308, 20.612], [7.756, 7.489, 14.513], [5.6, 2.214, 14.835], [1.577, 6.405, 17.606], [9.458, 9.811, 20.616], [6.794, 1.054, 21.716], [9.54, 7.982, 16.318], [5.652, 6.308, 22.135], [4.212, 6.311, 20.607], [9.0, 9.885, 18.534], [0.074, 4.559, 20.327], [9.336, 6.295, 18.538], [3.812, 1.259, 16.391], [1.55, 4.562, 21.713], [4.208, 9.811, 20.614], [5.647, 9.807, 22.142], [2.795, 1.068, 20.132], [3.582, 10.594, 12.403], [1.101, 0.502, 16.912], [5.831, 4.328, 13.367], [4.529, 9.797, 14.721], [10.413, 2.614, 16.522], [2.168, 8.796, 15.997], [0.165, 6.074, 15.716], [0.725, 0.211, 11.984], [4.464, 8.353, 11.364]]}, "run_times": ["melt and quench of 2 cells with the learned potential PET-MAD, 64 runs (153 atoms): 1,870 to 5,090 s each on 4 vCPUs (AMD EPYC, Intel Xeon).", "r²SCAN relaxation, 128 runs (153 atoms): 103 to 1,250 s each on 16 vCPUs (AMD EPYC, Intel Xeon).", "HSE06 single point, 4 runs (153 atoms): 381 to 768 s each on 16 vCPUs (AMD EPYC, Intel Xeon)."]}